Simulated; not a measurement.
{"property": "migration barrier, by several methods", "host": "HfO2", "host_structure": "monoclinic", "defect": "interstitial Co", "charge": 0, "unpaired_electrons": 1, "definition": "The highest point of the lowest path that was found on which the guest can travel without end in at least one direction, counted from the defect's lowest form (a form is a relaxed local minimum), at a fixed charge and spin. As for diffusion in equilibrium, the path needn't pass through that form, though a guest that starts there has to get out of it first. The guest may take a host atom's site while that atom stays beside it (within 3.3 Å for the lowest form, unless the path has a lower one, and about 4.7 Å on the way, or 0.3 Å more in the larger cell). It leaves out the energy to form the defect, and any trapping at others. That path is r²SCAN's, for travel within the (1 0 0) plane. A rough first look in r²SCAN tried the charges +3, +2, +1 and 0. This one was taken as the lowest of those over part of the gap. It needn't be the stable one at a given Fermi level.", "in_every_method": "The structures are r²SCAN's, in fixed supercells on the host's r²SCAN lattice, and the other methods' values are at those. A method shares the doubts of those that it builds on. There is no zero-point, thermal or spin–orbit term, and the two functionals have no added dispersion term. The number of unpaired electrons is held.", "check_against_measurements": "The only measured barriers of interstitials in oxides were of H, Li and He in TiO₂, SnO₂ and In₂O₃. The methods agreed far better with each other than with those. The search can miss a lower form or path, which no later method would mend, and a measured barrier can include trapping or be along a harder direction.", "methods": [{"method": "r²SCAN", "program": "dft", "how": "Plane-wave PAW DFT, on the host's r²SCAN lattice, with the supercell fixed and all atoms free. Forms were relaxed from many starts and joined by climbing-image elastic bands, in r²SCAN at 420 eV, in 96 sites with one mean-value k-point. The search then went on from its low forms and hops in 240 sites with the Γ point. In all it took 123 relaxations and 67 bands in r²SCAN. r²SCAN's barrier is from single points on the deciding structures, at 520 eV with one mean-value k-point. Those runs were made earlier, and aren't among the times below.", "known_error": "It missed 5 measured barriers in oxides by 0.42 eV on average (at worst 1.16 too low).", "barrier_eV": 2.13}, {"method": "HSE06", "program": "dft", "how": "r²SCAN's value, plus the change from r²SCAN to HSE06 in self-consistent single points, in 96 sites at 520 eV with one mean-value k-point.", "known_error": "It missed 5 measured barriers in oxides by 0.44 eV on average (at worst 1.17 too low).", "barrier_eV": 2.19}, {"method": "RPA+ on r²SCAN's orbitals", "program": "dft", "how": "r²SCAN's value, plus the change from r²SCAN to exact exchange with random-phase correlation and a local short-range correction, evaluated once on r²SCAN's orbitals. That is for the whole cell of 96 sites at 500 eV, without the cores' correlation, at the one k-point (½, ½, 0).", "known_error": "It missed 5 measured barriers in oxides by 0.47 eV on average (at worst 1.16 too low). Another k-point moved its change by up to 0.24 eV in a test with a small gap, and by 0.03 or less in four others.", "barrier_eV": 2.21, "each_run_with_its_scf": ["92.9 minutes on 60 vCPUs, with 57 GiB", "92.9 minutes on 60 vCPUs, with 57 GiB"]}, {"method": "RPA+ on HSE06's orbitals", "program": "dft", "how": "HSE06's value, plus the change from HSE06 to exact exchange with random-phase correlation and a local short-range correction, evaluated once on HSE06's orbitals. That is for the whole cell of 96 sites at 500 eV, without the cores' correlation, at the one k-point (½, ½, 0).", "known_error": "It missed 5 measured barriers in oxides by 0.47 eV on average (at worst 1.16 too low). Other k-points moved its change by up to 0.05 eV in five hops in Si and Ge.", "barrier_eV": 2.14, "each_run_with_its_scf": ["119.3 minutes on 60 vCPUs, with 77 GiB", "108.7 minutes on 60 vCPUs, with 77 GiB"]}, {"method": "CCSD(T) embedded in RPA+", "program": "dft", "how": "The value in RPA+ on HSE06's orbitals, plus the change when coupled cluster with singles, doubles and perturbative triples replaces it for 57 electrons on and around 1 Co and 5 O, in the same cell and at the same k-point. It keeps about 8 to 11 virtual natural orbitals for each occupied one, with an MP2 correction for more. The rest of the crystal stays in RPA+.", "known_error": "It missed 5 measured barriers in oxides by 0.46 eV on average (at worst 1.13 too low). A larger region or more virtual orbitals moved it by up to 0.03 eV in five simple closed-shell hops.", "doubts": ["Some of these results are doubtful; see the notes after them."], "barrier_eV": 2.1, "each_run_with_its_scf_and_rpa": ["209.0 minutes on 60 vCPUs, with 91 GiB", "253.5 minutes on 60 vCPUs, with 92 GiB"], "notes_on_the_results": {"doubts": ["The program warned of embedding_open_shell_cut and embedding_orbital_count_uncertain, as given below."]}}], "warnings_in_those_runs": {"correlation_precision": "With these settings, the correlated method runs partly below double precision.", "embedding_orbital_count_uncertain": "The ccsd_t region doesn't have a well-defined number of occupied orbitals, so its energy can jump between runs.", "embedding_open_shell_cut": "Energy differences, such as spin gaps, can be wrong by several tenths of an eV."}, "structures": {"about": "r²SCAN's places in the smaller cell, in Å, of the atoms near the change, at the minimum and then at the saddle, where like atoms are paired by nearness. The saddle needn't lie beside the minimum, so the arrows needn't show a single hop, and an atom's periodic image may be nearer to the guest than the place that is shown. A star marks CCSD(T)'s region.", "unit_cell_ang": [[5.114, 0.0, 0.0], [0.0, 5.182, 0.0], [-0.871, 0.0, 5.223]], "supercell_ang": [[-1.741, 0.0, 10.446], [9.357, 0.0, 5.223], [-0.871, 10.363, 5.223]], "atoms": ["Co* 0.00 0.00 0.00 → -0.29 -0.68 1.43", "O* 1.03 -0.93 1.65 → 1.45 -1.24 1.50", "O* -0.86 1.37 1.02 → -0.80 1.28 0.99", "O* 1.49 -0.86 -0.95 → 1.55 -0.86 -1.01", "O* -1.39 -1.45 0.09 → -1.38 -1.38 -0.05", "O* -1.75 -0.43 2.63 → -1.81 -0.33 2.66", "Hf -0.01 0.64 2.91 → 0.00 0.81 3.10", "Hf 0.45 -2.52 0.27 → 0.45 -2.56 0.14", "Hf -2.56 0.19 0.74 → -2.57 0.23 0.69", "Hf 0.93 0.67 -2.38 → 0.88 0.61 -2.34", "O -0.85 -0.42 -2.55 → -0.85 -0.45 -2.62", "Hf 2.63 0.23 0.68 → 2.70 0.17 0.69", "Hf 0.49 2.73 0.20 → 0.43 2.76 0.28", "O -0.24 2.23 -1.73 → -0.29 2.14 -1.64", "O 2.19 1.74 -0.79 → 2.00 1.66 -0.67", "O 0.65 -0.84 4.28 → 0.68 -0.81 4.28", "O 1.57 1.74 1.91 → 1.55 1.73 1.96", "O -1.16 -3.02 3.58 → -1.14 -2.99 3.54"]}, "run_times": ["r²SCAN single point, in the DFT code, 2 runs (97 atoms): 39 to 41 s each on 16 vCPUs (AMD EPYC).", "HSE06 single point, in the DFT code, 2 runs (97 atoms): 318 to 392 s each on 16 vCPUs (AMD EPYC).", "RPA+ single point on r²SCAN's orbitals, in the DFT code, 2 runs (97 atoms): 5,573 to 5,578 s each on 60 vCPUs (Intel Xeon).", "RPA+ single point on HSE06's orbitals, in the DFT code, 2 runs (97 atoms): 6,523 to 7,162 s each on 60 vCPUs (Intel Xeon).", "CCSD(T) within RPA+ single point on HSE06's orbitals, in the DFT code, 2 runs (97 atoms): 12,541 to 15,211 s each on 60 vCPUs (Intel Xeon)."]}